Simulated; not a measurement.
{"formula": "CdP2", "space_group": "Pna2_1", "property": "relaxed structure and formation energy", "method": {"name": "r²SCAN", "program": "dft", "known_error": "On compounds other than oxides and halides in our tests, it missed measured formation enthalpies by 0.06 eV per atom and volumes by 1.6% on average. Its competing phases and elements may have used one too. Put on one zero, their energies agreed within 0.13 meV per atom in nine of ten, but about one magnetic run in fifty ended in another state."}, "notes": ["A learned potential took the relaxation's first steps, and DFT finished it. No distortion of lower symmetry was looked for, except any that an order of spins or orbitals brings, so the crystal may be unstable against one.", "The hull is built from a list of measured and predicted phases of these elements, in the same method. Most of those were relaxed by a learned potential and then loosely by DFT, which in a few left the potential's cell as it was.", "A label such as P1 counts that element's sites, in the structure's order.", "The formation energy is relative to hcp Cd and black P (measured enthalpies usually start from red P or else from white P, which lies higher).", "The gap in r²SCAN is typically 20 to 30% too narrow, by our tests."], "values": {"formation_energy_eV_per_atom": -0.203, "energy_above_hull_meV_per_atom": 0, "cohesive_energy_eV_per_atom": 2.82, "band_gap_eV": 1.63, "gap_is_direct": false, "least_direct_gap_eV": 1.92, "density_g_per_cm3": 4.13, "volume_Å3_per_atom": 23.39, "magnetic_order": "none", "dimensions_of_bonding": 3, "is_polar": true, "nearest_neighbours_Å": {"P–P": 2.17, "Cd–P": 2.55}, "neighbours": {"Cd": "4 P at 2.55 to 2.62 Å [CdP₄ tetrahedron, angles 99 to 125°]", "P1": "2 P at 2.17 and 2.21 Å (110° apart) and 2 Cd at 2.59 and 2.62 Å", "P2": "2 P at 2.17 and 2.21 Å (110° apart) and 2 Cd at 2.55 and 2.60 Å"}, "lowest_mixture_of_other_formulas": [{"formula": "Cd7P10", "space_group": "Fdd2", "share_of_atoms": 0.63, "formation_energy_eV_per_atom": -0.167, "structure_is_from": "the Materials Project"}, {"formula": "CdP4", "space_group": "P2_1/c", "share_of_atoms": 0.37, "formation_energy_eV_per_atom": -0.142, "structure_is_from": "the Materials Project"}], "energy_above_that_mixture_meV_per_atom": -45}, "measured": ["Measured at an unlisted temperature: a = 9.900 Å, b = 5.408 Å and c = 5.171 Å (Goodyear and Steigmann, Acta Crystallographica B 25, 2371, 1969; COD 2106966). The relaxed volume is 1.4% larger. In the measured cell, the relaxed fractional coordinates put every atom within 0.12 Å of its measured place. One P atom's nearest Cd in the measured crystal lies at 2.50 Å, and in the relaxed one those two lie 2.59 Å apart. Either the calculation or the measurement may be at fault, since published coordinates are often much less sure than the cell.", "Measured on CdP2 (P43212): band gap 2.02 eV (single crystal, 293 K).", "Measured: density 4.19 g/cm³ (α, single crystal, directly measured density).", "Measured: volume 23.07 Å³/atom (diffraction)."], "structure": {"cell": {"a": 9.931, "b": 5.434, "c": 5.202}, "sites": [["Cd", "4a", 0.1522, 0.1009, 0], ["P", "4a", 0.0065, 0.726, 0.1489], ["P", "4a", 0.12, 0.4409, 0.3456]], "relaxed_in": "r²SCAN", "before_relaxation": {"source": "a measured one from the Crystallography Open Database", "space_group": "Pna2_1", "cell": {"a": 9.9, "b": 5.408, "c": 5.171}, "sites": [["Cd", "4a", 0.1529, 0.1016, 0], ["P", "4a", 0.0074, 0.7303, 0.1718], ["P", "4a", 0.1186, 0.4458, 0.3244]]}}, "notes_on_the_results": {"notes": ["Through its 4 P, Cd shares corners with 4 Cd (Cd–P–Cd 105 to 111°).", "Another structure of this formula, one from the Materials Project in space group P4_12_12, lies 1 meV per atom below the crystal, which counts as a tie, and has nearly the same volume.", "The relaxed crystal is itself among the listed phases, one from the Materials Project, and the Materials Project or the COD lists a sample in its space group.", "No moments survive from a start with parallel spins.", "The band gap is indirect, from a point near k = (0, 0, 0.22) to a point near k = (0.5, 0.1, 0.08). The least direct gap lies at a point near k = (0, 0.13, 0). Here k is in the reciprocal axes of the conventional cell."]}, "run_times": {"relaxation_and_ground_state": ["r²SCAN single point, 2 runs (12 atoms): 20 s (144 k-points) and 54 s (36 k-points, spin-polarised) on 4 vCPUs.", "r²SCAN relaxation (12 atoms, 36 k-points, 5 steps): 10 s on 4 vCPUs (Intel Xeon 6975P-C).", "r²SCAN single point with band energies (12 atoms, 36 k-points, bands at 74 k-points): 7 s on 16 vCPUs (AMD EPYC).", "r²SCAN single point with band energies, 2 runs (12 atoms, 36 k-points): 11 s (bands at 7 k-points) and 17 s (bands at 24 k-points) on 4 vCPUs (AMD EPYC).", "Together these used 9.3 vCPU-minutes."]}}